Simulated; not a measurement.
{"formula": "CuGa2AsS2", "space_group": "I-4m2", "property": "point defect", "of": {"defect": "N on S's site"}, "method": {"name": "r²SCAN supercell at one k-point, searched from several starting structures in PBEsol, corrected for its size, and set against HSE06's band edges", "program": "VASP 6.6.1, with our DFT code for the band edges and the permittivity, and pydefect 0.10.1 for the correction", "known_error": "Twenty-four acceptors' levels were 0.26 eV from measured ones on average, and mostly too deep, and localised holes were up to 0.8 eV too deep; formation energies were 0.5 eV off for Schottky and Frenkel pairs, nearly all in halides, and a like calculation of neutral oxygen vacancies was 0.8 eV off."}, "notes": ["N₂ is taken as no richer than at 1000 K and 1 bar, and all else is at 0 K.", "Only the nearest neighbours are listed, so longer bonds may be left out.", "The remaining notes are on the crystal's structure and ground state.", "r²SCAN puts Cu's and Ag's filled d levels too high, so such a compound's gap is typically 0.6 to 1.1 eV too narrow, and can close."], "caution": "Some of these results are doubtful; see the notes after them.", "values": {"host_band_gap_eV": 1.16, "stable_charges": [0, -1], "further_charges_may_be_stable": true, "transition_levels": [{"charges": "0/-1", "above_valence_band_eV": 0.56, "below_conduction_band_eV": 0.6, "kind": "hole localised at the defect"}], "formation_energy_with_fermi_level_at_valence_band_top_eV": {"0": 2.29, "-1": 2.85}, "formation_energy_with_fermi_level_in_mid_gap_eV": 2.27, "growth_for_these_energies": {"favours_the_defect": "most", "chemical_potentials_from_elements_at_0_K_eV": {"N": -1.03, "S": -1.25}, "in_equilibrium_with": ["the phases into which the crystal would decompose, in its place", "N₂ gas at 1000 K and 1 bar", "solid CuGaS₂ from the Materials Project", "solid Cu₃Ga from the Materials Project", "solid GaS from the Materials Project"]}, "unpaired_electrons": {"0": 1, "-1": 0}, "capture_of_a_carrier": {"charge_before": 0, "captures": "electron", "zero_phonon_line_eV": 0.6, "relaxation_energy_eV": 0.14, "mean_phonon_energy_meV": null, "huang_rhys_factor": null, "classical_barrier_to_nonradiative_capture_eV": null, "emission_peak_if_radiative_eV": 0.46, "emission_width_at_300_K_eV": 0.2}}, "structure": {"cell": {"a": 3.841, "c": 16.24}, "sites": [["Cu", "2a", 0, 0, 0], ["Ga", "4e", 0, 0, 0.3393], ["As", "2c", 0, 0.5, 0.25], ["S", "4f", 0, 0.5, 0.5782]], "relaxed_in": "r²SCAN", "starting_structure": "a calculated one, made by putting other elements into a structure from the Materials Project or the Crystallography Open Database and relaxing it with the learned potential PET-OMat"}, "ground_state": {"method": "r²SCAN", "program": "our DFT code", "energy_above_hull_meV_per_atom": 39, "magnetic_order": "none"}, "notes_on_the_results": {"notes": ["Charges from +1 to −1 were calculated, in a supercell of 54 atoms whose images lie 11.5 Å apart. There, at one mean-value k-point, away from Γ, VASP relaxed seven defect structures with PBEsol, and then, with r²SCAN, the best at each charge that the defect held. A relaxation stops, often at its first step in the second functional, once it is predicted to gain under 4 meV more in the first or 8 meV in the second, and that gain is counted. One that runs out of steps may have up to 50 meV left. The size correction (after Kumagai and Oba) uses a static permittivity of 9.9 to 11.4 by axis, from our DFT code's perturbation theory with r²SCAN. That functional gives this crystal a direct gap of only 0.40 eV, so the permittivity is a rough one, from a coarse k-mesh that avoids the points of high symmetry.", "Aligned by the mean electrostatic potential, HSE06's valence-band top lies 0.57 eV below r²SCAN's, and its conduction-band bottom 0.19 eV above r²SCAN's, whose gap is 0.40 eV with the supercell's settings. Unless it is said below, a deep level stays put while those edges move, so its depth changes by that edge's shift.", "At the level (0/−1) the hole is localised on a pair of Cu that were 3.25 Å apart. Its energy is taken from the orbital that it empties, in the distorted cell with that orbital filled, since r²SCAN would spread it out, and moves with the valence-band top from r²SCAN to HSE06. It isn't known whether the defect can turn positive, since no starting structure put a second hole into the first one's distortion.", "At a charge of −1, it has 2 Ga at 1.94 Å and 2 Cu at 1.99 Å, where S had 2 Cu at 2.30 Å and 2 Ga at 2.34 Å. At a charge of 0 the defect has the localised hole. It is shared by two Cu, which close from 3.25 to 3.06 Å and hold 30% of its orbital each.", "These energies put the crystal 39 meV per atom above its competing phases of other formulas, so it is taken as level with them, which narrows the chemical potentials' range or fixes them.", "At a charge of 0 the defect can capture an electron from the conduction-band bottom, which frees 0.60 eV. The atoms then move, by 2.0 amu^½ Å in mass-weighted distance, and give 0.14 eV to phonons, so the emission peaks at 0.46 eV. Of that relaxation, 0.06 eV is the correction for the cell's size, mostly for the ions' polarisation beyond it. The motion and its forces are only those within the cell. They relax too little within the cell for the phonons' energy to be told from noise, but by a classical estimate the band is 0.20 eV wide at half its height at 300 K. As it came, that energy is 31 meV, for a Huang–Rhys factor of 4.5, which is only for information. The two states' parabolas cross 0.39 eV up, which is the classical barrier to capture without light. Any error in HSE06's gap passes into these energies. With so little relaxation the barrier can't be told from noise either. In our tests in GaN, this method's emission peaks were 0.15 to 0.9 eV too low."]}, "run_times": {"this_property": ["Our DFT code, r²SCAN single point (6 atoms, 72 k-points): 6 s on 4 vCPUs (AMD EPYC).", "Our DFT code, HSE06 single point (6 atoms, 147 k-points): 26 s on 16 vCPUs (AMD EPYC).", "Our DFT code, r²SCAN single point with band energies (6 atoms, 144 k-points, bands at 4 k-points): 7 s on 4 vCPUs (AMD EPYC).", "Our DFT code, r²SCAN DFPT permittivity and Born charges with their ground state (6 atoms, 64 k-points): 2.8 min on 4 vCPUs (AMD EPYC).", "Our DFT code, r²SCAN DFPT Γ-point phonons with their ground state (6 atoms, 64 k-points): 12 min on 4 vCPUs (AMD EPYC).", "pydefect, finite-size charge corrections, 11 runs: 2 to 3 s each on 4 vCPUs (AMD EPYC), summing to 25 s.", "Its runs, timed or not, include those on the perfect crystal, and any on an element, but not those behind its hull of competing phases."]}}